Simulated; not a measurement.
{"series": "Core levels after adsorption of W(CO)6 on metals with adsorbed O", "what_changes": "the metal, with its usual cover of O", "about": "These values are gathered from the members' own records, and the series may have further members that aren't given here. A pair of members is compared in the methods that have both. The methods disagree on it if two put it in opposite orders, each by more than any stated margin, and it's otherwise too close to tell if one is within that margin. Signs are counted likewise. A percentage is null where the mean size is within the margin. Agreement between methods doesn't show that they're right.", "quantities": [{"quantity": "W 4f7/2 binding energy from the Fermi level, in eV", "methods_and_checks": ["Plane-wave PAW DFT in VASP 6.6.1, as the difference of total energies with and without a core hole, corrected on a surface for the hole's periodic images. Each functional takes the same structure, which r²SCAN+rVV10 in our DFT code relaxed, mostly from a learned potential's proposal. Each element's binding energies are tied to one measured line, so the functionals' agreement on their size shows little, and it's their changes between members that test them. The runs have a frozen core, and on our test molecules r²SCAN's 2p shifts of Al, Si, P and S were on average 6 to 7% larger than all-electron PySCF's, by up to 0.6 eV, and some metals' were off by as large a share or more. A small shift whose initial- and final-state parts nearly cancel can be off by a larger one. A member with unlike atoms of an element gives the sort that its note names. Unless the quantity names an element, that atom can be of another element from one member to the next, as the one that binds comes first. Outside metals each face has its own zero, its vacuum level, so a change of binding energy between faces includes that of their potentials, and spectra wouldn't show it as it stands. Members can differ in their site and coverage, and their own records have the known errors."], "members": [{"member": "Mo(110), with half a layer of O in threefold hollows (2×1)", "note": "4f7/2 of W in W(CO)6, bonded to 6 C; its sort is unchecked against measurements", "r²SCAN": 31.18, "RPBE": 31.2, "PBEsol": 31.16}, {"member": "Ru(0001), with a quarter layer of O in hcp hollows (2×2)", "note": "4f7/2 of W in W(CO)6, bonded to 6 C, and to 3 Ru of the surface; its sort is unchecked against measurements", "r²SCAN": 31.35, "RPBE": 31.36, "PBEsol": 31.33}], "agreement": {"margin": 0.1, "all methods": {"on_each_member's_sign": {"agree": 2, "disagree": 0}, "on_each_pair's_order": {"agree": 1, "disagree": 0}}, "RPBE against r²SCAN": {"on_each_member's_sign": {"agree": 2, "disagree": 0}, "on_each_pair's_order": {"agree": 1, "disagree": 0}, "mean_difference": 0.015, "mean_absolute_difference_as_percent_of_the_mean_size": 0.0, "mean_absolute_difference_in_changes_between_members_as_percent_of_their_mean_size": 5.9}, "PBEsol against r²SCAN": {"on_each_member's_sign": {"agree": 2, "disagree": 0}, "on_each_pair's_order": {"agree": 1, "disagree": 0}, "mean_difference": -0.02, "mean_absolute_difference_as_percent_of_the_mean_size": 0.1, "mean_absolute_difference_in_changes_between_members_as_percent_of_their_mean_size": 0.0}}}, {"quantity": "O 1s binding energy from the Fermi level, in eV", "methods_and_checks": ["Plane-wave PAW DFT in VASP 6.6.1, as the difference of total energies with and without a core hole, corrected on a surface for the hole's periodic images. Each functional takes the same structure, which r²SCAN+rVV10 in our DFT code relaxed, mostly from a learned potential's proposal. Each element's binding energies are tied to one measured line, so the functionals' agreement on their size shows little, and it's their changes between members that test them. The runs have a frozen core, and on our test molecules r²SCAN's 2p shifts of Al, Si, P and S were on average 6 to 7% larger than all-electron PySCF's, by up to 0.6 eV, and some metals' were off by as large a share or more. A small shift whose initial- and final-state parts nearly cancel can be off by a larger one. A member with unlike atoms of an element gives the sort that its note names. Unless the quantity names an element, that atom can be of another element from one member to the next, as the one that binds comes first. Outside metals each face has its own zero, its vacuum level, so a change of binding energy between faces includes that of their potentials, and spectra wouldn't show it as it stands. Members can differ in their site and coverage, and their own records have the known errors."], "members": [{"member": "Mo(110), with half a layer of O in threefold hollows (2×1)", "note": "1s of O in W(CO)6, bonded to C, and to 2 Mo of the surface; the mean of 1 at 531.59 and 1 at 532.63 in r²SCAN; its sort is unchecked against measurements", "r²SCAN": 532.11, "RPBE": 532.09, "PBEsol": 532.25}, {"member": "Ru(0001), with a quarter layer of O in hcp hollows (2×2)", "note": "1s of O in W(CO)6, bonded to C, and to Ru of the surface; its sort is unchecked against measurements", "r²SCAN": 531.16, "RPBE": 531.17, "PBEsol": 531.31}], "agreement": {"margin": 0.1, "all methods": {"on_each_member's_sign": {"agree": 2, "disagree": 0}, "on_each_pair's_order": {"agree": 1, "disagree": 0}}, "RPBE against r²SCAN": {"on_each_member's_sign": {"agree": 2, "disagree": 0}, "on_each_pair's_order": {"agree": 1, "disagree": 0}, "mean_difference": -0.005, "mean_absolute_difference_as_percent_of_the_mean_size": 0.0, "mean_absolute_difference_in_changes_between_members_as_percent_of_their_mean_size": 3.2}, "PBEsol against r²SCAN": {"on_each_member's_sign": {"agree": 2, "disagree": 0}, "on_each_pair's_order": {"agree": 1, "disagree": 0}, "mean_difference": 0.145, "mean_absolute_difference_as_percent_of_the_mean_size": 0.0, "mean_absolute_difference_in_changes_between_members_as_percent_of_their_mean_size": 1.1}}}, {"quantity": "C 1s binding energy from the Fermi level, in eV", "methods_and_checks": ["Plane-wave PAW DFT in VASP 6.6.1, as the difference of total energies with and without a core hole, corrected on a surface for the hole's periodic images. Each functional takes the same structure, which r²SCAN+rVV10 in our DFT code relaxed, mostly from a learned potential's proposal. Each element's binding energies are tied to one measured line, so the functionals' agreement on their size shows little, and it's their changes between members that test them. The runs have a frozen core, and on our test molecules r²SCAN's 2p shifts of Al, Si, P and S were on average 6 to 7% larger than all-electron PySCF's, by up to 0.6 eV, and some metals' were off by as large a share or more. A small shift whose initial- and final-state parts nearly cancel can be off by a larger one. A member with unlike atoms of an element gives the sort that its note names. Unless the quantity names an element, that atom can be of another element from one member to the next, as the one that binds comes first. Outside metals each face has its own zero, its vacuum level, so a change of binding energy between faces includes that of their potentials, and spectra wouldn't show it as it stands. Members can differ in their site and coverage, and their own records have the known errors."], "members": [{"member": "Mo(110), with half a layer of O in threefold hollows (2×1)", "note": "1s of C in W(CO)6, bonded to O and W, and to 3 Mo of the surface; its sort is unchecked against measurements", "r²SCAN": 284.43, "RPBE": 284.47, "PBEsol": 284.71}, {"member": "Ru(0001), with a quarter layer of O in hcp hollows (2×2)", "note": "1s of C in W(CO)6, bonded to O and W, and to 3 Ru of the surface; its sort is unchecked against measurements", "r²SCAN": 285.36, "RPBE": 285.35, "PBEsol": 285.56}], "agreement": {"margin": 0.1, "all methods": {"on_each_member's_sign": {"agree": 2, "disagree": 0}, "on_each_pair's_order": {"agree": 1, "disagree": 0}}, "RPBE against r²SCAN": {"on_each_member's_sign": {"agree": 2, "disagree": 0}, "on_each_pair's_order": {"agree": 1, "disagree": 0}, "mean_difference": 0.015, "mean_absolute_difference_as_percent_of_the_mean_size": 0.0, "mean_absolute_difference_in_changes_between_members_as_percent_of_their_mean_size": 5.4}, "PBEsol against r²SCAN": {"on_each_member's_sign": {"agree": 2, "disagree": 0}, "on_each_pair's_order": {"agree": 1, "disagree": 0}, "mean_difference": 0.24, "mean_absolute_difference_as_percent_of_the_mean_size": 0.1, "mean_absolute_difference_in_changes_between_members_as_percent_of_their_mean_size": 8.6}}}, {"quantity": "shift from the substrate's own line, of a surface atom that the species has changed, in eV", "methods_and_checks": ["Plane-wave PAW DFT in VASP 6.6.1, as the difference of total energies with and without a core hole, corrected on a surface for the hole's periodic images. Each functional takes the same structure, which r²SCAN+rVV10 in our DFT code relaxed, mostly from a learned potential's proposal. Each element's binding energies are tied to one measured line, so the functionals' agreement on their size shows little, and it's their changes between members that test them. The runs have a frozen core, and on our test molecules r²SCAN's 2p shifts of Al, Si, P and S were on average 6 to 7% larger than all-electron PySCF's, by up to 0.6 eV, and some metals' were off by as large a share or more. A small shift whose initial- and final-state parts nearly cancel can be off by a larger one. A member with unlike atoms of an element gives the sort that its note names. Unless the quantity names an element, that atom can be of another element from one member to the next, as the one that binds comes first. Outside metals each face has its own zero, its vacuum level, so a change of binding energy between faces includes that of their potentials, and spectra wouldn't show it as it stands. Members can differ in their site and coverage, and their own records have the known errors."], "members": [{"member": "Mo(110), with half a layer of O in threefold hollows (2×1)", "note": "3d5/2 of surface Mo bonded to O and 10 Mo, and to C of the species; its sort is unchecked against measurements", "r²SCAN": 0.09, "RPBE": 0.06, "PBEsol": 0.06}, {"member": "Ru(0001), with a quarter layer of O in hcp hollows (2×2)", "note": "3d5/2 of surface Ru bonded to 9 Ru, and to O and C of the species; its sort is unchecked against measurements", "r²SCAN": -0.14, "RPBE": -0.12, "PBEsol": -0.12}], "agreement": {"margin": 0.1, "all methods": {"on_each_member's_sign": {"agree": 1, "disagree": 0, "too_close_to_tell": 1}, "on_each_pair's_order": {"agree": 1, "disagree": 0}}, "RPBE against r²SCAN": {"on_each_member's_sign": {"agree": 1, "disagree": 0, "too_close_to_tell": 1}, "on_each_pair's_order": {"agree": 1, "disagree": 0}, "mean_difference": -0.005, "mean_absolute_difference_as_percent_of_the_mean_size": 21.7, "mean_absolute_difference_in_changes_between_members_as_percent_of_their_mean_size": 21.7}, "PBEsol against r²SCAN": {"on_each_member's_sign": {"agree": 1, "disagree": 0, "too_close_to_tell": 1}, "on_each_pair's_order": {"agree": 1, "disagree": 0}, "mean_difference": -0.005, "mean_absolute_difference_as_percent_of_the_mean_size": 21.7, "mean_absolute_difference_in_changes_between_members_as_percent_of_their_mean_size": 21.7}}}]}